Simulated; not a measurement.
{"formula": "C6H8IN3O2", "space_group": "P-1", "property": "refractive index and optical absorption", "method": {"name": "r²SCAN+rVV10 by independent particles, moved to HSE06's gap, without excitons, local fields, phonons or spin–orbit coupling", "program": "dft", "known_error": "In our tests on three crystals of molecules or rare-gas atoms the refractive index was 6 to 9% too high, partly because their relaxed cells are denser than the measured ones."}, "notes": ["Local fields, which are strong in a molecule or a molecular ion, would lower the index most along its bonds, and can halve the birefringence, though they hardly changed a carbonate's. If p, d or f levels of I form a band edge, spin–orbit coupling mixes them, which can brighten a weak or forbidden transition, though not one that parity forbids, and can shrink the spread between polarisations.", "The onsets rest on HSE06's gap, which is too narrow in such crystals, and leave out excitons, which lower a real edge and so take back much of that error, or reverse it. In our two tests, that gap lay 0.3 and 0.4 eV above the measured edge of absorption.", "Coordinates of k are in the reciprocal axes of the conventional cell.", "The remaining notes are on the crystal's structure and ground state.", "In a crystal of molecules, the gap in r²SCAN+rVV10 was typically 35 to 45% narrower than by G₀W₀ in our tests."], "caution": "Some of these results are doubtful; see the notes after them.", "values": {"refractive_index_at_long_wavelengths": 1.83, "electronic_permittivity": 3.36, "refractive_index_at_589_nm": 1.91, "refractive_index_at_589_nm_by_polarisation": {"at 34° from c": 1.59, "at 23° from b": 1.98, "at 44° from a": 2.11}, "birefringence_at_long_wavelengths": 0.407, "birefringence_at_589_nm": 0.513, "abbe_number": 13, "onset_of_direct_absorption_at_1_per_μm_eV": 3.32, "onset_above_band_gap_eV": 0.02, "onset_of_direct_absorption_at_10_per_μm_eV": 3.41, "direct_absorption_at_589_nm_per_μm": 0, "efficiency_of_an_ideal_solar_cell_0.5_μm_thick_by_direct_absorption_percent": 2.1}, "structure": {"cell": {"a": 6.202, "b": 7.55, "c": 9.438, "alpha": 85.59, "beta": 84.99, "gamma": 73.12}, "sites": [["C", "2i", 0.0705, 0.0402, 0.3278], ["C", "2i", 0.0956, 0.1938, 0.9086], ["C", "2i", 0.1124, 0.2011, 0.7475], ["C", "2i", 0.2583, 0.7481, 0.3589], ["C", "2i", 0.2658, 0.0248, 0.3935], ["C", "2i", 0.3227, 0.5441, 0.3574], ["H", "2i", 0.0645, 0.719, 0.0468], ["H", "2i", 0.1307, 0.0522, 0.9531], ["H", "2i", 0.0932, 0.342, 0.7038], ["H", "2i", 0.2424, 0.4855, 0.4498], ["H", "2i", 0.2746, 0.1142, 0.7066], ["H", "2i", 0.2736, 0.4973, 0.262], ["H", "2i", 0.3277, 0.1348, 0.4249], ["H", "2i", 0.5049, 0.4903, 0.3617], ["O", "2i", 0.0767, 0.6503, 0.6725], ["O", "2i", 0.2482, 0.8081, 0.7829], ["N", "2i", 0.0667, 0.8616, 0.3062], ["N", "2i", 0.0946, 0.7978, 0.7116], ["N", "2i", 0.3801, 0.8441, 0.4125], ["I", "2i", 0.3527, 0.2947, 0.9857]], "relaxed_in": "r²SCAN+rVV10", "starting_structure": "a measured one from the Crystallography Open Database"}, "ground_state": {"method": "r²SCAN+rVV10", "program": "dft", "energy_above_hull_meV_per_atom": 404, "magnetic_order": "none"}, "notes_on_the_results": {"notes": ["Every transition is moved up by 0.80 eV, which makes the least direct gap 3.32 eV, as in HSE06. That is also its band gap, to within 0.02 eV.", "The transition across r²SCAN+rVV10's least direct gap, at a point near k = (0.5, 0.19, −0.2), is weak: its Kane energy 2|p|²/m is 0.23 eV, as a mean over polarisations. The first transition at that point whose mean Kane energy is 1 eV or more lies 2.03 eV higher. But absorption is strong just above that gap, so the transition across the least direct gap doesn't describe the edge.", "Some polarisation reaches 1 per μm at 3.32 eV, and at 3.45 eV all of them do, a spread of 0.14 eV. The first polarisation lies at 49° from b and the last at 45° from a, 87° apart.", "Up to 10 eV, the mean ε₂, smoothed by 0.1 eV, has 5 peaks, of which the lowest in energy and the most prominent are 3.4 at 3.9 eV, 3.4 at 5.5 eV, 1.9 at 6.6 eV and 3.9 at 7.7 eV.", "Spin–orbit coupling, which is left out, narrows the least direct gap by 0.10 eV, and may move the onsets by as much.", "The remaining notes are on the crystal's structure and ground state.", "Its volume ends 8% smaller than in the measured structure from which it began. The calculation leaves out thermal and zero-point expansion."]}, "run_times": {"this_property": ["HSE06 single point with band energies (40 atoms, 24 k-points, bands at 6 k-points): 26 s on 16 vCPUs (AMD EPYC).", "r²SCAN+rVV10 single point with independent-particle optics (40 atoms, 48 k-points, 12-point k-mesh for the optics, 176 bands, k·p interpolation between the k-points): 29 s on 16 vCPUs (AMD EPYC).", "r²SCAN+rVV10 single point with independent-particle optics (40 atoms, 48 k-points, 1 k-point for the optics, 58 empty bands): 26 s on 16 vCPUs (AMD EPYC).", "Together these used 22 vCPU-minutes."]}}